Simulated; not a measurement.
{"formula": "FeAl", "space_group": "Pm-3m", "property": "relaxed structure and ground state", "method": {"name": "vdW-DF3-opt2", "program": "VASP 6.6.1", "in_general": "The crystal is relaxed with density functional theory in VASP, a plane-wave PAW code, using vdW-DF3-opt2, a nonlocal van der Waals functional, with spin. DFT starts from a learned potential's guess (PET-MAD or PET-OMat) where that lies near the starting structure, and from the starting structure too where the guess goes far. A few collinear magnetic orders are tried wherever a moment survives, and the relaxation keeps the starting symmetry unless such an order lowers it. All this is at 0 K, for perfectly ordered crystals, without zero-point energy, spin–orbit coupling or a Hubbard U. VASP gives the energies, forces and stresses, and our own optimiser moves the atoms and the cell, with the stress corrected for the finite cutoff.", "caveats": ["This functional's exchange is a GGA's, which makes a magnetic insulator's gap far too narrow, or closes it. In our test rev-vdW-DF2 gave NiCl₂ 1.0 eV, where HSE06 gave 4.2."]}, "notes": ["This functional's exchange is a GGA's, which makes a magnetic insulator's gap far too narrow, or closes it. In our test rev-vdW-DF2 gave NiCl₂ 1.0 eV, where HSE06 gave 4.2."], "structure": {"cell": {"a": 2.856}, "sites": [["Fe", "1a", 0, 0, 0], ["Al", "1b", 0.5, 0.5, 0.5]], "relaxed_in": "vdW-DF3-opt2", "starting_structure": "a measured one from the Crystallography Open Database", "before_relaxation": {"space_group": "Pm-3m", "cell": {"a": 2.91}, "sites": [["Fe", "1a", 0, 0, 0], ["Al", "1b", 0.5, 0.5, 0.5]]}}, "values": {"volume_Å3_per_atom": 11.64, "density_g_per_cm3": 5.91, "formation_energy_eV_per_atom": -0.346, "band_gap_eV": 0.0, "magnetic_order": "ferromagnetic", "net_spin_moment_μB_per_formula_unit": 0.67, "largest_atomic_spin_moment_μB": 0.69}, "measured": ["Measured at an unlisted temperature: a = 2.910 Å (Makhlouf et al., Journal of Magnetism and Magnetic Materials 135, 257, 1994; COD 1541193). The relaxed volume is 5.5% smaller."], "notes_on_the_results": {"notes": ["Relaxed FeAl: space group Pm-3m, 2 atoms in the primitive cell, 11.64 Å³ per atom, 5.91 g/cm³", "Neighbours: Fe has 8 Al at 2.47 Å and 6 Fe at 2.86 Å. Al has 8 Fe at 2.47 Å and 6 Al at 2.86 Å.", "Formation energy: −0.346 eV per atom, from ferromagnetic bcc Fe (space group Im-3m) and fcc Al (space group Fm-3m).", "Magnetism: ferromagnetic, with a net moment of 0.67 μB per formula unit (μ₀M = 0.335 T). The moments within atomic spheres, whose radii are about 0.4 of each atom's shortest bond and so grow with it, are Fe 0.69 μB.", "This is the lowest state found from 11 collinear starts. On the structure relaxed from parallel spins, rougher runs with fewer k-points give the states these energies in meV per Fe, by the share of Fe–Fe pairs that are opposed: parallel, 0; 1/6 at 2.86 Å, +7.7; 1/3 at 2.86 Å, +21; half at 2.86 Å (0.5 μB on Fe), +25. With each relaxed and with the full k-points, the best other state of short period (2/3 at 2.86 Å) lies 14.9 meV per Fe higher. An order that turns over less often, as with two layers up and two down, or unevenly, as with one spin in four, lies closer to parallel spins, at +5.4 meV per Fe with the full k-points, but isn't counted as the best other state. The list leaves out further states, from +28 up.", "Band gap (vdW-DF3-opt2): none, so it is a metal. The density of states at the Fermi level, averaged over about 0.1 eV, is 1.04 per eV per atom. Its spin polarisation is 74%, in favour of the minority spin."]}, "run_times": {"this_calculation": ["VASP, vdW-DF3-opt2 single point, 15 runs: from 9 s (2 atoms, 13×13×13 k-mesh, light settings) to 3.9 min (8 atoms, 1,728 k-points, spin-polarised) on 16 vCPUs, summing to 13 min.", "The learned potential PET-OMat, finite-difference Hessian to precondition DFT's relaxation, 11 runs: from 8 s (2 atoms) to 9 s (4 atoms) on 4 vCPUs (AMD EPYC), summing to 92 s.", "VASP, vdW-DF3-opt2 relaxation, 11 runs (spin-polarised): from 40 s (2 atoms, 2,048 k-points, 2 steps) to 11 min (8 atoms, 1,728 k-points, 3 steps) on 16 vCPUs, summing to 42 min.", "VASP, vdW-DF3-opt2 single point with band energies (2 atoms, 6,912 k-points, bands at 176 k-points, spin-polarised): 52 s on 16 vCPUs (AMD EPYC).", "Together these used 15 vCPU-hours."]}}